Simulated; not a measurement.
{"formula": "SrMgPdGa", "space_group": "R3m", "property": "magnetic moments under pressure", "method": {"name": "r²SCAN, from cells of slightly less and more volume with the shape and atoms relaxed, at 0 K", "program": "dft", "known_error": "In our tests of r²SCAN on three strongly magnetic metals, the net moment's fall with pressure was within 12% of the measured one in two of them, but three times too small in YFe₂, and in 29 crystals whose d ln m/d ln V was 1 or more, another meta-GGA found no magnetic order in half, and typically differed by a factor of two in the rest."}, "caution": "The crystal's structure or ground state is in some doubt; see the notes after the results.", "structure": {"cell": {"a": 4.571, "c": 16.447}, "sites": [["Sr", "3a", 0, 0, 0], ["Mg", "3a", 0, 0, 0.4871], ["Pd", "3a", 0, 0, 0.8167], ["Ga", "3a", 0, 0, 0.1965]], "relaxed_in": "r²SCAN", "starting_structure": "a calculated one from the Alexandria database"}, "values": {"log_moment_slope_with_log_volume": 1.56, "hydrostatic_bulk_modulus_GPa": 44.0}, "ground_state": {"method": "r²SCAN", "program": "dft", "energy_above_hull_meV_per_atom": 70, "magnetic_order": "ferromagnetic"}, "notes_on_the_results": {"notes": ["With 2% less and more volume (steps of 0.02 in ln V), and the shape and atoms relaxed, in the same magnetic order, the pressure changes by +0.92 and −0.85 GPa, which is a bulk modulus of 44.0 GPa. Each 1% of volume changes a by 0.24% and c by 0.53%.", "The integral of the spin density's size, which is 0.08 μB per atom, changes by −3.17% when squeezed and by +3.05% when stretched, so d ln m/d ln V is 1.56. The net moment changes by −0.003 and +0.003 μB per formula unit.", "The remaining notes are on the crystal's structure and ground state.", "DFT often gives a metal weak moments that the real one lacks, so this one's may not be real."]}, "run_times": {"this_property": ["r²SCAN relaxation in a fixed cell, 5 runs (4 atoms, 2,560 k-points, spin-polarised): from 31 s (1 step) to 77 s (4 steps) on 16 vCPUs (Intel Xeon), summing to 4.4 min."]}}